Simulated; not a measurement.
{"formula": "RbCu2I2Br", "space_group": "P2_1/m", "property": "electric field gradients and quadrupole couplings", "method": {"name": "r²SCAN+rVV10", "program": "dft", "known_error": "In our tests on 74 crystals, 83 quadrupole couplings of various elements lay typically 10% from the measured ones, and within 25% four times in five, though small ones can be far off."}, "notes": ["The gradients are for atoms at rest. Vzz is the tensor's principal value of largest size. A coupling is the size of eQVzz/h, for the isotope's tabulated quadrupole moment Q (Stone, IAEA, INDC(NDS)-0833, 2021). A site's number counts its element's sites in the structure's order.", "Spin–orbit coupling is left out, which can move the gradients at and beside I. In our tests it moved some heavy elements' by next to nothing, and Bi's in Bi₂Se₃ by over half.", "The remaining notes are on the crystal's structure and ground state.", "r²SCAN binds monovalent Cu in halides too weakly against divalent Cu and the metal, by 0.3 to 0.5 eV for each Cu atom in our tests against measurement. So it makes the real CuCl, CuBr and CuI unstable, and halides with less Cu too stable.", "r²SCAN+rVV10 puts Cu's and Ag's filled d levels too high, so such a compound's gap is typically 1 to 2 eV too narrow, and can close."], "structure": {"cell": {"a": 8.467, "b": 5.607, "c": 8.082, "beta": 106.39}, "sites": [["Rb", "2e", 0.207, 0.25, 0.357], ["Cu", "4f", 0.3751, 0.0199, 0.8498], ["I", "2e", 0.093, 0.25, 0.7694], ["I", "2e", 0.6525, 0.25, 0.8893], ["Br", "2e", 0.6285, 0.25, 0.3964]], "relaxed_in": "r²SCAN+rVV10", "starting_structure": "a calculated one, made by putting other elements into a structure from the Materials Project or the Crystallography Open Database and relaxing it with the learned potential PET-OMat"}, "values": {"sites": {"Rb": {"Vzz_1e21_V_per_m2": 1.52, "asymmetry": 0.02, "isotope": "87Rb", "quadrupole_coupling_size_MHz": 4.9, "highest_NQR_line_MHz": 2.45}, "Cu": {"Vzz_1e21_V_per_m2": -1.65, "asymmetry": 0.32, "Vzz_axis": "at 17° to its shortest bond (to Br)", "isotope": "63Cu", "quadrupole_coupling_size_MHz": 8.76, "highest_NQR_line_MHz": 4.46}, "I1": {"Vzz_1e21_V_per_m2": 31.8, "asymmetry": 0.41, "isotope": "127I", "quadrupole_coupling_size_MHz": 530, "highest_NQR_line_MHz": 154}, "I2": {"Vzz_1e21_V_per_m2": 21.0, "asymmetry": 0.49, "isotope": "127I", "quadrupole_coupling_size_MHz": 349, "highest_NQR_line_MHz": 100}, "Br": {"Vzz_1e21_V_per_m2": -15.3, "asymmetry": 0.75, "isotope": "79Br", "quadrupole_coupling_size_MHz": 114, "highest_NQR_line_MHz": 62.2}}}, "ground_state": {"method": "r²SCAN+rVV10", "program": "dft", "energy_above_hull_meV_per_atom": 24, "magnetic_order": "none"}, "notes_on_the_results": {"notes": ["By Löwdin's projections, Cu's d orbitals hold 9.90 electrons, and dxy + dx²−y² − (dxz + dyz)/2 − dz² is −0.02, with z along the axis of Vzz. These counts move charge from anions to cations, so they compare only between sites with like neighbours, and to about 0.03 electron. A positive imbalance makes Vzz more positive, but uneven p orbitals, which aren't counted, often outweigh it."]}, "run_times": {"this_property": ["r²SCAN+rVV10 single point with electric field gradients (12 atoms, 120 k-points): 14 s on 16 vCPUs (Intel Xeon).", "r²SCAN+rVV10 single point (12 atoms, 120 k-points): 34 s on 16 vCPUs (Intel Xeon).", "Together these used 13 vCPU-minutes."]}}